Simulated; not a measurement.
{"formula": "FrK2TaPo4", "space_group": "I-42m", "property": "refractive index and optical absorption", "method": {"name": "r²SCAN+rVV10 by independent particles, moved to HSE06's gap, without excitons, local fields, phonons or spin–orbit coupling", "program": "dft", "known_error": "In our tests on 54 crystals with direct gaps over 1.2 eV, it missed the refractive index measured below the gap by 3% on average, while Abbe numbers were about a quarter too high, and absorption near the edge was often only half the measured."}, "notes": ["If p, d or f levels of Po form a band edge, spin–orbit coupling mixes them, which can brighten a weak or forbidden transition, though not one that parity forbids, and can shrink the spread between polarisations.", "The onsets share the error of HSE06's gap. We have no test against measurement on compounds of Po or At, and in our tests on 56 of Tl, Pb or Bi, HSE06 without spin–orbit coupling missed the measured gap by 0.5 eV on average, and was usually too wide.", "Coordinates of k are in the reciprocal axes of the conventional cell.", "The remaining notes are on the crystal's structure and ground state.", "One compound that might be among its lowest competing phases, Ta₂₁Po₁₃ (structure by analogy, space group P6mm, with 136 atoms in its primitive cell), went uncalculated, so the energy above the hull may be too low.", "Nearly all the compounds of Fr and Po from which the hull is built are copies of like elements' compounds, so a missing competing phase is likelier than usual.", "The ground state's two gaps alone don't show whether spin–orbit coupling has inverted the bands.", "Without spin–orbit coupling, the gap in r²SCAN+rVV10 of a compound of Pb, Bi or Po can be far wider than the real one, as it is in PbTe and Bi₂Te₃.", "With spin–orbit coupling a gap in r²SCAN+rVV10 is usually too narrow, unless the bands are inverted, so it needn't be nearer the real one than the gap without."], "caution": "Some of these results are doubtful; see the notes after them.", "structure": {"cell": {"a": 8.624, "c": 9.443}, "sites": [["Fr", "2a", 0, 0, 0], ["K", "4c", 0, 0.5, 0], ["Ta", "2b", 0, 0, 0.5], ["Po", "8i", 0.1815, 0.1815, 0.3342]], "relaxed_in": "r²SCAN+rVV10", "starting_structure": "a guess, made by putting other elements into another crystal's structure, with its cell estimated from like compounds, by learned potentials and a fit to DFT's volumes"}, "values": {"refractive_index_at_long_wavelengths": 2.49, "electronic_permittivity": 6.19, "refractive_index_at_589_nm": 3.01, "refractive_index_at_589_nm_by_polarisation": {"across c": 3.03, "along c": 2.96}, "birefringence_at_long_wavelengths": 0.032, "birefringence_at_589_nm": 0.074, "abbe_number": null, "onset_of_direct_absorption_at_1_per_μm_eV": 1.63, "onset_above_band_gap_eV": 0.05, "onset_of_direct_absorption_at_10_per_μm_eV": 2.18, "direct_absorption_at_589_nm_per_μm": 8.6, "efficiency_of_an_ideal_solar_cell_0.5_μm_thick_by_direct_absorption_percent": 28.4}, "ground_state": {"method": "r²SCAN+rVV10", "program": "dft", "energy_above_hull_meV_per_atom": 27, "magnetic_order": "none"}, "notes_on_the_results": {"notes": ["Every transition is moved up by 0.38 eV, which makes the least direct gap 1.58 eV, as in HSE06. That is also its band gap.", "The transition across r²SCAN+rVV10's least direct gap, at the zone-boundary point k = (0, 0, 1), is weak: its Kane energy 2|p|²/m is 0.83 eV, as a mean over polarisations (0.00 across c and 2.5 along c). The first transition at that point whose mean Kane energy is 1 eV or more lies 0.25 eV higher.", "Some polarisation reaches 1 per μm at 1.59 eV, and at 1.82 eV all of them do, a spread of 0.24 eV. By axis, it is first reached at 1.82 eV across c and 1.59 eV along c.", "Up to 9 eV, the mean ε₂, smoothed by 0.1 eV, has peaks of 7.7 at 3.3 eV, 7.1 at 4.0 eV and 8.9 at 6.0 eV.", "Light of 589 nm lies above the direct gap, so the index there is the real part of a complex one, which we haven't tested and which can change fast with the wavelength. The mean index doesn't rise from 656 nm to 486, where it is 3.01 and 2.86, so it has no Abbe number.", "Sunlight (AM1.5G) offers 26.2 mA/cm² above the band gap of 1.58 eV, of which a film 500 nm thick on a mirror, with no reflection at its front, absorbs 24.1. With only the radiative loss of a perfect absorber with that gap, a film's efficiency would be 28.4%.", "Spin–orbit coupling, which is left out, narrows the least direct gap by 0.43 eV, and may move the onsets by as much. The absorption at 589 nm could then be much stronger. A solar cell's efficiency could be far from this one."]}, "run_times": {"this_property": ["HSE06 single point with band energies (8 atoms, 75 k-points, bands at 2 k-points): 60 s on 32 vCPUs (Intel Xeon).", "r²SCAN+rVV10 single point with independent-particle optics, 2 runs (8 atoms, 75 k-points): 65 s (1 k-point for the optics, 21 empty bands) and 12 min (64 empty bands, k·p interpolation between the k-points) on 4 vCPUs (Intel Xeon).", "Together these used 85 vCPU-minutes."]}}